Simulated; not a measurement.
{"formula": "Y2AuGa", "space_group": "P4/mmm", "property": "plasma frequency and Fermi velocity", "method": {"name": "r²SCAN", "program": "The DFT code and BoltzTraP2 26.3.1", "known_error": "In our tests on 28 metals, its plasma frequencies missed the measured ones by 13% in the median and were mostly too high, most of all in the magnets Fe and FeSn, at 1.7 and 2.6 times the measured."}, "notes": ["BoltzTraP2 interpolated the bands from 216 irreducible k-points. The sums over the Fermi surface are at 300 K, without spin–orbit coupling. The plasma frequency is Drude's, unscreened. All electrons are taken to have one mean free path λ, which isn't calculated. Correlations that make electrons heavier are left out."], "structure": {"cell": {"a": 3.545, "c": 7.324}, "sites": [["Y", "2g", 0, 0, 0.2485], ["Au", "1c", 0.5, 0.5, 0], ["Ga", "1d", 0.5, 0.5, 0.5]], "relaxed_in": "r²SCAN", "starting_structure": "a calculated one from the Alexandria database"}, "values": {"plasma_frequency_eV": 4.44, "rms_fermi_velocity_1e5_m_per_s": 6.11, "resistivity_times_mean_free_path_1e-16_ohm_m2": 16.0, "lowest_plasma_frequency_eV": 4.36, "highest_plasma_frequency_eV": 4.58, "resistivity_times_mean_free_path_along_best_axis_1e-16_ohm_m2": 15.0, "resistivity_times_mean_free_path_along_worst_axis_1e-16_ohm_m2": 16.5}, "ground_state": {"method": "r²SCAN", "program": "dft", "energy_above_hull_meV_per_atom": 76, "magnetic_order": "none"}, "notes_on_the_results": {"notes": ["The plasma frequency is 4.36 eV in the ab plane and 4.58 along c, with a root mean square of 4.44. On their own k-mesh, these sums have 0.46 states per eV and atom at the Fermi level.", "The resistivity times λ is 16.5 × 10⁻¹⁶ Ω m² in the ab plane and 15.0 along c, with a harmonic mean of 16.0."]}, "run_times": {"this_property": ["r²SCAN single point with band energies, 3 runs (4 atoms, 486 k-points): from 10 s (bands at 90 k-points) to 12 s (bands at 320 k-points) on 4 vCPUs (Intel Xeon), summing to 33 s.", "BoltzTraP2, band interpolation and Boltzmann transport, 2 runs (4 atoms, 4 bands): 5 s (90 irreducible k-points) and 6 s (216 irreducible k-points) on 4 vCPUs (AMD EPYC).", "Together these used 2.9 vCPU-minutes."]}}